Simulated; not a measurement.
{"formula": "Os2OCl8", "space_group": "C2/m", "property": "band gap", "method": {"name": "HSE06, without phonons or spin–orbit coupling", "program": "dft", "known_error": "In our one test on a magnet of a 4d or 5d metal HSE06's gap was about 2 eV wider than the measured one, and in 44 magnetic insulators of 3d metals it missed by 0.7 eV on average."}, "notes": ["Whether the gap is direct is judged in the zone of the magnetic cell, which is twice as large as the crystal's primitive cell and folds its bands.", "Spin–orbit coupling, which is left out, may change this gap.", "The remaining notes are on the crystal's structure and ground state.", "The magnetic orders were compared without spin–orbit coupling, which is strong on Os, and can change which is lowest.", "r²SCAN+rVV10 can choose the wrong magnetic order, or give one to a crystal that really has none."], "caution": "The crystal's structure or ground state is in some doubt; see the notes after the results.", "values": {"band_gap_eV": 1.69, "gap_type": "indirect", "least_direct_gap_eV": 1.82, "band_gap_with_spin_orbit_eV": null}, "structure": {"cell": {"a": 10.631, "b": 7.848, "c": 6.565, "beta": 96.78}, "sites": [["Os", "4i", 0.0748, 0, 0.2636], ["O", "2a", 0, 0, 0], ["Cl", "4i", 0.1382, 0, 0.6261], ["Cl", "4i", 0.2775, 0, 0.2006], ["Cl", "8j", 0.0721, 0.2906, 0.2797]], "relaxed_in": "r²SCAN+rVV10", "starting_structure": "a calculated one from the Alexandria database"}, "ground_state": {"method": "r²SCAN+rVV10", "program": "dft", "energy_above_hull_meV_per_atom": 25, "band_gap_eV": 0.72, "band_gap_with_spin_orbit_eV": 0.67, "magnetic_order": "antiferromagnetic"}, "notes_on_the_results": {"notes": ["HSE06 with spin–orbit coupling isn't set up here for magnets. The change that the coupling makes in r²SCAN+rVV10 would leave a gap of 1.64 eV, but what it does to this partly filled shell there needn't hold in HSE06.", "The remaining notes are on the crystal's structure and ground state.", "Another structure of this formula, one from Alexandria in space group P-1, lies 12 meV per atom below the crystal."]}, "run_times": {"this_property": ["HSE06 single point with band energies (22 atoms, 16 k-points, bands at 3 k-points, spin-polarised): 50 s on 16 vCPUs (Intel Xeon)."]}}